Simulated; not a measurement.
{"material": "Nb₃Ge on ZnSe(110)", "family": "metallic compounds on III–V and II–VI semiconductors", "design": {"semiconductor": "ZnSe", "face": "(110)", "contact": "Nb3Ge"}, "name": "Nb₃Ge on ZnSe(110)", "semiconductor": "ZnSe", "semiconductor_face": "(110)", "contact": "Nb3Ge", "contact_structure": "A15", "contact_space_group": "Pm-3n", "spin": "none, so any magnetic order is left out", "terminating_element": null, "segregated_element": null, "method": "Periodic cells of alternating semiconductor and contact, each with two interfaces and its own orientation of the contact, which takes the strain. The learned potential PET-MAD chose each cell's endings and arrangement. Our DFT code then relaxed all but the semiconductor's middle in r²SCAN (PAW, 480 eV). A barrier joins r²SCAN's Fermi level to the bulk's HSE06 band edges through the electrostatic potential in that middle, with spin–orbit coupling in the valence edge. It and the interface energy are means of the cell's two interfaces. The interface energy is against the bulk semiconductor and the strained contact, whose strain energy is the learned potential's, at the chemical potentials given, which are in the middle of any range that is left free, and against the pure element for any added atoms. That with no reservoir has each cell at the potentials that favour it least, of those that the two crystals allow. A relaxation has settled once its forces are under 0.12 eV/Å and the next step promises under 0.03 eV, or once they are under 0.35 eV/Å and two steps have gained under 0.03 eV.", "check_against_measurements": {"summary": "This method failed its comparison with measurements on such contacts. Against 47 published barriers of cleanly laid contacts on III–V crystals, nearly all pure metals and two on an antimony-covered face, it was 0.30 eV off (root mean square), and 0.19 eV too low on average. The difference between two contacts on one crystal was 0.22 eV off, which is worse than the 0.17 eV of predicting none, though the difference between two semiconductors under one metal did beat that. These compounds, the ordered alloys and interface energies are unchecked. So these values are this method's, and aren't known to be a real contact's.", "properties": {}}, "notes": ["with one cell, the barrier is that of the arrangement found, and another search could give a different one", "every interface is clean and at 0 K; the search lets the outer 3 to 4 Å of each crystal mix, which for a reactive metal can take up most or all of the contact, as that may be only 11 Å thick", "the search is short and can miss the lowest arrangement, and the barriers have no image lowering or band bending", "the k-mesh is shifted to leave out the zone's centre, so states at a band's very edge aren't sampled; a negative barrier means that the Fermi level lies in the band, and its size is rough", "VASP supplied the band edges' small steps from the k-mesh to the true extrema, and the spin–orbit shift", "the comparison with measurements above has no II–VI crystal; in a separate one, electron barriers on ZnS, ZnTe and CdTe were nearly 0.4 eV too low"], "caution": "Some of these results are doubtful; see the notes after them.", "electron_barrier_eV": 0.42, "hole_barrier_eV": 1.87, "hse06_band_gap_eV": 2.29, "interface_energy_J_per_m2": 0.53, "interface_energy_with_no_reservoir_J_per_m2": 1.44, "values_are": "means over the cells", "cells_without_a_result": 0, "barrier_standard_error_eV": 0.23, "barrier_standard_error_is": "from the difference between a cell's two interfaces", "chemical_potentials_against_the_elements_eV": {"Zn": -0.85, "Se": -0.85, "Nb": -0.22, "Ge": -0.67}, "cells": [{"contact_face": "(110)", "contact_strains_percent": [-4.6, -4.6], "area_angstrom2": 68.1, "formula": "Ge12Nb40Se43Zn35", "electron_barrier_eV": 0.42, "hole_barrier_eV": 1.87, "interface_energy_J_per_m2": 0.53, "rough_electron_barriers_at_the_semiconductors_upper_and_lower_faces_from_the_field_in_its_middle_eV": [0.66, 0.19], "k_mesh": [4, 4, 1], "largest_force_eV_per_angstrom": 0.082, "relaxation_settled": true, "thickest_mixed_layer_angstrom": 0.5, "contact_atoms": 52, "contact_atoms_over_3.6_angstrom_from_the_semiconductors": 32, "structure_from_the_learned_potential": {"lattice_angstrom": [[4.007, 5.667, 0.0], [-8.015, 5.667, 0.0], [-2.075, -0.844, 39.787]], "species": ["Nb", "Nb", "Nb", "Nb", "Ge", "Ge", "Ge", "Ge", "Nb", "Nb", "Nb", "Nb", "Nb", "Nb", "Nb", "Se", "Nb", "Se", "Se", "Se", "Se", "Zn", "Se", "Se", "Se", "Zn", "Zn", "Zn", "Zn", "Zn", "Zn", "Se", "Se", "Se", "Se", "Se", "Se", "Zn", "Zn", "Zn", "Se", "Se", "Se", "Zn", "Zn", "Zn", "Se", "Se", "Se", "Zn", "Zn", "Zn", "Se", "Se", "Se", "Zn", "Zn", "Zn", "Se", "Se", "Se", "Zn", "Zn", "Zn", "Se", "Se", "Se", "Zn", "Zn", "Zn", "Se", "Se", "Se", "Zn", "Zn", "Zn", "Se", "Se", "Zn", "Zn", "Se", "Zn", "Zn", "Zn", "Se", "Se", "Se", "Zn", "Zn", "Se", "Se", "Se", "Nb", "Se", "Se", "Nb", "Nb", "Nb", "Nb", "Nb", "Nb", "Nb", "Ge", "Ge", "Ge", "Ge", "Nb", "Nb", "Nb", "Nb", "Nb", "Nb", "Nb", "Nb", "Nb", "Nb", "Nb", "Nb", "Ge", "Ge", "Ge", "Ge", "Nb", "Nb", "Nb", "Nb", "Nb", "Nb", "Nb", "Nb"], "cartesian_positions_angstrom": [[2.275, 4.666, -17.448], [-4.826, 7.571, -17.345], [-1.752, 7.585, -17.302], [-0.828, 4.669, -17.274], [0.64, 2.494, -16.744], [-3.18, 9.776, -16.616], [0.792, 6.754, -16.459], [-3.262, 5.534, -16.237], [-0.783, 9.119, -15.309], [3.229, 5.939, -15.358], [-5.892, 6.206, -15.199], [-1.712, 3.16, -15.094], [0.882, 4.24, -14.798], [-3.679, 7.98, -14.709], [-1.141, 6.344, -14.646], [0.341, 1.816, -13.613], [-3.407, 4.997, -13.513], [-5.037, 9.875, -13.349], [0.52, 7.977, -13.278], [-5.882, 4.638, -13.115], [-0.911, 4.602, -12.768], [-2.445, 7.443, -12.368], [2.028, 7.172, -10.2], [-6.006, 7.225, -10.189], [-1.998, 7.111, -9.979], [0.023, 0.359, -9.642], [0.104, 5.892, -9.704], [-4.113, 5.994, -9.553], [-1.982, 2.73, -8.088], [-6.018, 8.45, -8.064], [-2.017, 8.568, -7.951], [-4.029, 9.919, -8.031], [-0.011, 4.209, -8.018], [-3.978, 4.206, -8.001], [-2.004, 7.084, -6.011], [-6.011, 7.084, -6.011], [-2.004, 1.417, -6.011], [-4.007, 5.667, -6.011], [-8.014, 5.667, -6.011], [0.0, 5.667, -6.011], [-4.007, 4.25, -4.007], [-4.007, 9.918, -4.007], [0.0, 4.25, -4.007], [-2.004, 8.501, -4.007], [-6.011, 8.501, -4.007], [-2.004, 2.834, -4.007], [-2.004, 7.084, -2.004], [-6.011, 7.084, -2.004], [-2.004, 1.417, -2.004], [-4.007, 5.667, -2.004], [-8.014, 5.667, -2.004], [0.0, 5.667, -2.004], [-4.007, 4.25, 0.0], [-4.007, 9.918, 0.0], [0.0, 4.25, 0.0], [-2.004, 8.501, 0.0], [-6.011, 8.501, 0.0], [-2.004, 2.834, 0.0], [-2.004, 7.084, 2.004], [-6.011, 7.084, 2.004], [-2.004, 1.417, 2.004], [-4.007, 5.667, 2.004], [-8.014, 5.667, 2.004], [0.0, 5.667, 2.004], [-4.007, 4.25, 4.007], [-4.007, 9.918, 4.007], [0.0, 4.25, 4.007], [-2.004, 8.501, 4.007], [-6.011, 8.501, 4.007], [-2.004, 2.834, 4.007], [-2.004, 7.084, 6.011], [-6.011, 7.084, 6.011], [-2.004, 1.417, 6.011], [-4.007, 5.667, 6.011], [-8.014, 5.667, 6.011], [0.0, 5.667, 6.011], [0.011, 4.171, 7.939], [-4.024, 4.258, 8.053], [-2.034, 2.848, 7.954], [-5.949, 8.479, 7.989], [-4.006, 9.985, 8.145], [-2.036, 8.549, 7.998], [0.075, 5.694, 9.736], [-4.114, 5.875, 9.86], [1.942, 7.189, 9.964], [-6.001, 7.287, 10.051], [-1.945, 7.018, 10.145], [-7.865, 5.789, 10.172], [0.372, 8.07, 11.801], [0.722, 4.913, 12.28], [-3.859, 4.915, 12.439], [-3.085, 10.488, 12.559], [-1.563, 6.126, 12.74], [-0.976, 1.967, 13.043], [-5.404, 8.115, 13.132], [-1.57, 8.553, 13.932], [2.839, 4.966, 14.079], [0.756, 6.769, 14.163], [0.185, 3.771, 14.612], [-2.682, 3.846, 14.621], [-6.894, 6.622, 14.653], [-3.894, 6.637, 14.628], [-1.356, 6.036, 15.652], [-5.295, 4.664, 15.921], [-5.412, 8.771, 16.055], [-1.339, 1.7, 16.003], [-2.873, 8.138, 16.626], [0.157, 8.171, 16.686], [1.097, 5.226, 16.724], [-3.823, 10.935, 16.747], [-3.284, 5.349, 17.607], [0.634, 2.411, 17.715], [-5.334, 6.677, 17.725], [-1.346, 3.901, 17.611], [-4.831, 9.544, 18.666], [-0.857, 6.716, 18.576], [-1.81, 9.528, 18.592], [2.112, 6.677, 18.624], [-3.313, 7.441, 19.623], [0.636, 4.556, 19.535], [-7.347, 5.994, 19.577], [-3.351, 3.167, 19.562], [-5.826, 8.09, 20.523], [-1.877, 5.286, 20.588], [-4.816, 5.292, 20.579], [-0.87, 2.473, 20.462], [-1.331, 8.152, 21.626], [2.648, 5.261, 21.387], [-3.263, 9.617, 21.538], [0.579, 6.643, 21.443]]}, "structure_relaxed_in_r2scan": {"lattice_angstrom": [[4.007, 5.667, 0.0], [-8.015, 5.667, 0.0], [-2.111, -0.936, 39.621]], "species": ["Nb", "Nb", "Nb", "Nb", "Ge", "Ge", "Ge", "Ge", "Nb", "Nb", "Nb", "Nb", "Nb", "Nb", "Nb", "Se", "Nb", "Se", "Se", "Se", "Se", "Zn", "Se", "Se", "Se", "Zn", "Zn", "Zn", "Zn", "Zn", "Zn", "Se", "Se", "Se", "Se", "Se", "Se", "Zn", "Zn", "Zn", "Se", "Se", "Se", "Zn", "Zn", "Zn", "Se", "Se", "Se", "Zn", "Zn", "Zn", "Se", "Se", "Se", "Zn", "Zn", "Zn", "Se", "Se", "Se", "Zn", "Zn", "Zn", "Se", "Se", "Se", "Zn", "Zn", "Zn", "Se", "Se", "Se", "Zn", "Zn", "Zn", "Se", "Se", "Zn", "Zn", "Se", "Zn", "Zn", "Zn", "Se", "Se", "Se", "Zn", "Zn", "Se", "Se", "Se", "Nb", "Se", "Se", "Nb", "Nb", "Nb", "Nb", "Nb", "Nb", "Nb", "Ge", "Ge", "Ge", "Ge", "Nb", "Nb", "Nb", "Nb", "Nb", "Nb", "Nb", "Nb", "Nb", "Nb", "Nb", "Nb", "Ge", "Ge", "Ge", "Ge", "Nb", "Nb", "Nb", "Nb", "Nb", "Nb", "Nb", "Nb"], "cartesian_positions_angstrom": [[2.281, 4.699, -17.377], [-4.795, 7.561, -17.264], [-1.724, 7.633, -17.203], [-0.777, 4.686, -17.177], [0.665, 2.484, -16.594], [-3.179, 9.813, -16.486], [0.831, 6.787, -16.351], [-3.196, 5.558, -16.153], [-0.788, 9.161, -15.165], [3.186, 5.857, -15.21], [-5.83, 6.233, -15.079], [-1.768, 3.21, -14.96], [0.945, 4.163, -14.677], [-3.697, 7.999, -14.622], [-1.053, 6.364, -14.55], [0.241, 1.819, -13.546], [-3.366, 5.1, -13.388], [-5.01, 9.823, -13.177], [0.495, 8.07, -13.103], [-5.839, 4.763, -12.934], [-0.86, 4.65, -12.646], [-2.309, 7.707, -12.385], [2.001, 7.138, -10.186], [-6.037, 7.234, -10.172], [-2.024, 7.116, -9.997], [0.006, 0.338, -9.648], [0.054, 5.846, -9.773], [-4.134, 5.994, -9.582], [-2.001, 2.721, -8.114], [-6.038, 8.452, -8.077], [-2.02, 8.55, -7.986], [-4.034, 9.908, -8.011], [-0.031, 4.211, -8.012], [-3.992, 4.213, -7.999], [-2.004, 7.084, -6.011], [-6.011, 7.084, -6.011], [-2.004, 1.417, -6.011], [-4.007, 5.667, -6.011], [-8.014, 5.667, -6.011], [0.0, 5.667, -6.011], [-4.007, 4.25, -4.007], [-4.007, 9.918, -4.007], [0.0, 4.25, -4.007], [-2.004, 8.501, -4.007], [-6.011, 8.501, -4.007], [-2.004, 2.834, -4.007], [-2.004, 7.084, -2.004], [-6.011, 7.084, -2.004], [-2.004, 1.417, -2.004], [-4.007, 5.667, -2.004], [-8.014, 5.667, -2.004], [0.0, 5.667, -2.004], [-4.007, 4.25, 0.0], [-4.007, 9.918, 0.0], [0.0, 4.25, 0.0], [-2.004, 8.501, 0.0], [-6.011, 8.501, 0.0], [-2.004, 2.834, 0.0], [-2.004, 7.084, 2.004], [-6.011, 7.084, 2.004], [-2.004, 1.417, 2.004], [-4.007, 5.667, 2.004], [-8.014, 5.667, 2.004], [0.0, 5.667, 2.004], [-4.007, 4.25, 4.007], [-4.007, 9.918, 4.007], [0.0, 4.25, 4.007], [-2.004, 8.501, 4.007], [-6.011, 8.501, 4.007], [-2.004, 2.834, 4.007], [-2.004, 7.084, 6.011], [-6.011, 7.084, 6.011], [-2.004, 1.417, 6.011], [-4.007, 5.667, 6.011], [-8.014, 5.667, 6.011], [0.0, 5.667, 6.011], [0.009, 4.186, 7.926], [-4.026, 4.276, 8.033], [-2.035, 2.861, 7.971], [-5.948, 8.495, 8.005], [-3.996, 10.0, 8.123], [-2.03, 8.553, 8.023], [0.05, 5.696, 9.764], [-4.097, 5.907, 9.858], [1.948, 7.185, 9.948], [-5.989, 7.319, 10.062], [-1.95, 7.068, 10.09], [-7.847, 5.808, 10.193], [0.441, 8.107, 11.824], [0.655, 4.803, 12.171], [-3.804, 4.905, 12.333], [-3.055, 10.411, 12.489], [-1.548, 6.14, 12.684], [-0.979, 1.886, 13.051], [-5.431, 8.108, 13.215], [-1.645, 8.481, 13.914], [2.84, 4.942, 14.0], [0.718, 6.704, 14.11], [0.157, 3.764, 14.528], [-2.765, 3.817, 14.568], [-6.943, 6.534, 14.646], [-3.854, 6.538, 14.619], [-1.354, 5.967, 15.655], [-5.323, 4.6, 15.881], [-5.399, 8.713, 15.956], [-1.361, 1.649, 15.94], [-2.862, 8.036, 16.664], [0.147, 8.104, 16.667], [1.11, 5.164, 16.683], [-3.842, 10.872, 16.726], [-3.307, 5.272, 17.578], [0.627, 2.354, 17.633], [-5.315, 6.641, 17.669], [-1.34, 3.842, 17.585], [-4.831, 9.516, 18.56], [-0.857, 6.648, 18.495], [-1.808, 9.506, 18.547], [2.126, 6.617, 18.544], [-3.313, 7.388, 19.575], [0.635, 4.501, 19.469], [-7.336, 5.956, 19.546], [-3.358, 3.1, 19.533], [-5.826, 8.064, 20.486], [-1.862, 5.224, 20.538], [-4.808, 5.24, 20.555], [-0.862, 2.412, 20.469], [-1.338, 8.085, 21.556], [2.645, 5.21, 21.304], [-3.262, 9.583, 21.516], [0.561, 6.581, 21.39]]}}], "notes_on_the_results": {"notes": ["in cell 1 the two interfaces together are rich in the semiconductor's anions, as the search could choose among a face's endings and add atoms; a real contact with fewer to draw on could have another barrier", "at electron barriers under 0.22 eV the Fermi level is inside r²SCAN's own conduction band, whose electrons may hold the barrier up", "the search could add or remove atoms at the chemical potentials given, as if from a reservoir, and the interface energy includes what that gained; had the two crystals been their only source, with pure elements left over, the same cells would give 1.44 J/m², or less if those elements reacted in turn", "the calculated gap is 0.2 to 0.4 eV narrower than the measured one"]}, "run_times": ["structure search with the learned potential PET-MAD (130 atoms): 742 s on 16 vCPUs (AMD EPYC).", "r²SCAN relaxation in our DFT code (130 atoms): 689 s on 16 vCPUs (Intel Xeon).", "r²SCAN single point in our DFT code (130 atoms): 2,072 s on 16 vCPUs (Intel Xeon)."]}